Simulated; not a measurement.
{"formula": "La2RuRh3Si4", "space_group": "P-4m2", "property": "vacancy", "of": {"defect": "Ru vacancy", "charge": 0}, "method": {"name": "r²SCAN supercell, relaxed in a fixed cell", "program": "dft", "known_error": "In 25 pure metals the vacancy's energy was 0.3 eV from the measured one on average and up to 1.1 eV off; no alloy or metallic compound was checked, and of magnetic compounds only two oxides, whose O vacancies were 0.3 and 0.9 eV too high."}, "notes": ["It is in a supercell of 50 atoms that repeats every 9.3 Å.", "In the compound the chemical potential of Ru is at most its element's, and wherever it is lower, the vacancy costs less by as much."], "structure": {"cell": {"a": 4.151, "c": 10.26}, "sites": [["La", "2g", 0, 0.5, 0.2472], ["Ru", "1a", 0, 0, 0], ["Rh", "1b", 0.5, 0.5, 0], ["Rh", "1c", 0.5, 0.5, 0.5], ["Rh", "1d", 0, 0, 0.5], ["Si", "2g", 0, 0.5, 0.6196], ["Si", "2g", 0, 0.5, 0.8858]], "relaxed_in": "r²SCAN", "starting_structure": "a guess, made by putting other elements into another crystal's structure, and relaxing or resizing it with learned potentials"}, "values": {"formation_energy_with_its_atom_put_in_its_element_eV": 2.46, "the_same_with_no_atom_moved_eV": 2.62, "element_as": "hcp Ru (space group P6_3/mmc)", "change_of_net_moment_muB": 0.0}, "ground_state": {"method": "r²SCAN", "program": "dft", "energy_above_hull_meV_per_atom": 0, "magnetic_order": "none"}, "notes_on_the_results": {"notes": ["Relaxing moves the nearest atoms: 4 Si by 0.10 Å inwards.", "A learned potential (PET-OMat) gave DFT its first guess, and found no other low minimum by pushing the atoms around this vacancy."]}, "run_times": {"this_property": ["The learned potential PET-OMat, relaxations of a supercell with a vacancy (49 atoms, 1 defect position): 39 s on 16 vCPUs (AMD EPYC).", "r²SCAN relaxation in a fixed cell, 2 runs (18 k-points): 38 s (49 atoms, 5 steps) and 77 s (50 atoms, 4 steps) on 16 vCPUs.", "r²SCAN single point, 5 runs: from 38 s (49 atoms, 18 k-points, spin-polarised) to 9.2 min (49 atoms, 200 k-points) on 16 vCPUs, summing to 13 min.", "r²SCAN single point (10 atoms, 90 k-points): 19 s on 4 vCPUs (Intel Xeon).", "Together these used 4.2 vCPU-hours.", "Its runs, timed or not, include those on the perfect crystal, but not any shared ones behind its element's energy."]}}